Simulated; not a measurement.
{"formula": "CdCr4Se8", "space_group": "F-43m", "property": "magnetic ground state among collinear orders", "method": {"name": "r²SCAN", "program": "dft", "known_error": "On metals of V to Ni other than oxides and halides in our tests, it told rightly whether a magnet has a net moment or is an antiferromagnet in 82 of 96, made strong magnets' net moments 14% too large on average, and gave moments to 13 of 22 that have no magnetic order. Its competing phases and elements may have used any of our builds. Put on one zero, their energies agreed within 0.13 meV per atom in nine of ten, but about one magnetic run in fifty ended in another state."}, "notes": ["The moments are spins alone, and a site's is that within a sphere whose radius is about 0.4 of its atom's shortest bond.", "A label such as Se1 counts that element's sites, in the structure's order.", "The polarisation is averaged over about 0.1 eV.", "Moments that are too large can reverse the polarisation's sign, as they do in iron.", "In our tests r²SCAN made most magnetic metals' net moments too large, a few by over half. A weak moment can be several times too large, and even a large one may not be real.", "Without a U, r²SCAN can turn an insulating sulfide or selenide with moments into a metal, as r²SCAN did GaV₄S₈ in our tests, though most such metals had no gap in HSE06 either."], "caution": "Some of these results are doubtful; see the notes after them.", "values": {"magnetic_order": "ferromagnetic", "kind_of_order_is_decided_in_this_method": true, "net_moment_μB_per_formula_unit": 10.04, "magnetisation_T": 0.4, "site_moments_μB": {"Cr": 2.83, "Se1": -0.21, "Se2": -0.24}, "spin_polarisation_at_fermi_level_percent": 50, "list_of_orders": [{"order": "parallel spins", "energy_meV_per_magnetic_atom": 0}, {"order": "spins opposed in none of the Cr–Cr pairs at 3.51 Å, half at 3.93 Å and half at 6.45 Å", "energy_meV_per_magnetic_atom": 54}, {"order": "spins opposed in none of the Cr–Cr pairs at 3.51 Å, 2/3 at 3.93 Å and 2/3 at 6.45 Å", "energy_meV_per_magnetic_atom": 65}, {"order": "spins opposed in 2/3 of the Cr–Cr pairs at 3.51 Å, none at 3.93 Å and 2/3 at 6.45 Å", "energy_meV_per_magnetic_atom": 75}]}, "structure": {"cell": {"a": 10.527}, "sites": [["Cd", "4a", 0, 0, 0], ["Cr", "16e", 0.382, 0.382, 0.382], ["Se", "16e", 0.14, 0.14, 0.14], ["Se", "16e", 0.6194, 0.6194, 0.6194]], "relaxed_in": "r²SCAN", "starting_structure": "a calculated one from the Alexandria database"}, "ground_state": {"method": "r²SCAN", "program": "dft", "energy_above_hull_meV_per_atom": 43}, "notes_on_the_results": {"notes": ["By their coarse meshes of k-points, the list's energies can be several meV off.", "This is the lowest state found from seven collinear starts. The list's distances and energies, per Cr, are from rougher runs with fewer k-points, on the structure relaxed from parallel spins. With the full k-points, and relaxed only where that promised a gain, the best other state lies 53 meV per Cr higher. The list leaves out further states, from +108 up.", "It isn't a half-metal: the minority spin has a gap of 1.44 eV, but the Fermi level lies 0.06 eV below it."]}}